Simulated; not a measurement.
{"series": "Core levels of the products of the adsorption of XeF2 on Ge(100)", "what_changes": "how the surface is ended", "about": "These values are gathered from the members' own records, and the series may have further members that aren't given here. A pair of members is compared in the methods that have both. The methods disagree on it if two put it in opposite orders, each by more than any stated margin, and it's otherwise too close to tell if one is within that margin. Signs are counted likewise. A percentage is null where the mean size is within the margin. Agreement between methods doesn't show that they're right.", "quantities": [{"quantity": "F 1s binding energy from the clean face's vacuum level, in eV", "methods_and_checks": ["Plane-wave PAW DFT in VASP 6.6.1, as the difference of total energies with and without a core hole, corrected on a surface for the hole's periodic images. Each functional takes the same structure, which r²SCAN+rVV10 in our DFT code relaxed, mostly from a learned potential's proposal. Each element's binding energies are tied to one measured line, so the functionals' agreement on their size shows little, and it's their changes between members that test them. The runs have a frozen core, and on our test molecules r²SCAN's 2p shifts of Al, Si, P and S were on average 6 to 7% larger than all-electron PySCF's, by up to 0.6 eV, and some metals' were off by as large a share or more. A small shift whose initial- and final-state parts nearly cancel can be off by a larger one. A member with unlike atoms of an element gives the sort that its note names. Unless the quantity names an element, that atom can be of another element from one member to the next, as the one that binds comes first. Outside metals each face has its own zero, its vacuum level, so a change of binding energy between faces includes that of their potentials, and spectra wouldn't show it as it stands. Members can differ in their site and coverage, and their own records have the known errors."], "members": [{"member": "bare Ge(100), with buckled dimers (p(2×2))", "note": "1s of F, bonded to Ge of the surface; the mean of 1 at 688.48 and 1 at 688.93 in r²SCAN; its own record has a doubt; its sort is unchecked against measurements", "r²SCAN": 688.7, "HSE06": 688.59, "PBEsol": 688.69}, {"member": "Ge(100)-(2×1), with one H on each dimer atom", "note": "1s of F, bonded to Ge of the surface; the mean of 1 at 688.60 and 1 at 689.17 in r²SCAN; its sort is unchecked against measurements", "r²SCAN": 688.88, "HSE06": 688.79, "PBEsol": 688.87}, {"member": "Ge(100)-(2×1), with one OH and one H on each dimer, and every OH on the same side of the row", "note": "1s of F, bonded to Ge of the surface; the mean of 1 at 688.96 and 1 at 689.32 in r²SCAN; its sort is unchecked against measurements", "r²SCAN": 689.14, "HSE06": 689.08, "PBEsol": 689.1}], "agreement": {"margin": 0.1, "all methods": {"on_each_member's_sign": {"agree": 3, "disagree": 0}, "on_each_pair's_order": {"agree": 3, "disagree": 0}}, "HSE06 against r²SCAN": {"on_each_member's_sign": {"agree": 3, "disagree": 0}, "on_each_pair's_order": {"agree": 3, "disagree": 0}, "mean_difference": -0.0867, "mean_absolute_difference_as_percent_of_the_mean_size": 0.0, "mean_absolute_difference_in_changes_between_members_as_percent_of_their_mean_size": 11.4}, "PBEsol against r²SCAN": {"on_each_member's_sign": {"agree": 3, "disagree": 0}, "on_each_pair's_order": {"agree": 3, "disagree": 0}, "mean_difference": -0.02, "mean_absolute_difference_as_percent_of_the_mean_size": 0.0, "mean_absolute_difference_in_changes_between_members_as_percent_of_their_mean_size": 6.8}}}, {"quantity": "shift from free XeF2's F bonded to Xe, in eV", "methods_and_checks": ["Plane-wave PAW DFT in VASP 6.6.1, as the difference of total energies with and without a core hole, corrected on a surface for the hole's periodic images. Each functional takes the same structure, which r²SCAN+rVV10 in our DFT code relaxed, mostly from a learned potential's proposal. Each element's binding energies are tied to one measured line, so the functionals' agreement on their size shows little, and it's their changes between members that test them. The runs have a frozen core, and on our test molecules r²SCAN's 2p shifts of Al, Si, P and S were on average 6 to 7% larger than all-electron PySCF's, by up to 0.6 eV, and some metals' were off by as large a share or more. A small shift whose initial- and final-state parts nearly cancel can be off by a larger one. A member with unlike atoms of an element gives the sort that its note names. Unless the quantity names an element, that atom can be of another element from one member to the next, as the one that binds comes first. Outside metals each face has its own zero, its vacuum level, so a change of binding energy between faces includes that of their potentials, and spectra wouldn't show it as it stands. Members can differ in their site and coverage, and their own records have the known errors."], "members": [{"member": "bare Ge(100), with buckled dimers (p(2×2))", "note": "1s of F, bonded to Ge of the surface; the mean of 1 at -2.87 and 1 at -2.42 in r²SCAN; counted from free XeF2's F bonded to Xe; its own record has a doubt; its sort is unchecked against measurements", "r²SCAN": -2.64, "HSE06": -2.62, "PBEsol": -2.77}, {"member": "Ge(100)-(2×1), with one H on each dimer atom", "note": "1s of F, bonded to Ge of the surface; the mean of 1 at -2.75 and 1 at -2.17 in r²SCAN; counted from free XeF2's F bonded to Xe; its sort is unchecked against measurements", "r²SCAN": -2.46, "HSE06": -2.43, "PBEsol": -2.59}, {"member": "Ge(100)-(2×1), with one OH and one H on each dimer, and every OH on the same side of the row", "note": "1s of F, bonded to Ge of the surface; the mean of 1 at -2.38 and 1 at -2.03 in r²SCAN; counted from free XeF2's F bonded to Xe; its sort is unchecked against measurements", "r²SCAN": -2.21, "HSE06": -2.14, "PBEsol": -2.36}], "agreement": {"margin": 0.1, "all methods": {"on_each_member's_sign": {"agree": 3, "disagree": 0}, "on_each_pair's_order": {"agree": 3, "disagree": 0}}, "HSE06 against r²SCAN": {"on_each_member's_sign": {"agree": 3, "disagree": 0}, "on_each_pair's_order": {"agree": 3, "disagree": 0}, "mean_difference": 0.04, "mean_absolute_difference_as_percent_of_the_mean_size": 1.6, "mean_absolute_difference_in_changes_between_members_as_percent_of_their_mean_size": 11.6}, "PBEsol against r²SCAN": {"on_each_member's_sign": {"agree": 3, "disagree": 0}, "on_each_pair's_order": {"agree": 3, "disagree": 0}, "mean_difference": -0.137, "mean_absolute_difference_as_percent_of_the_mean_size": 5.6, "mean_absolute_difference_in_changes_between_members_as_percent_of_their_mean_size": 4.7}}}, {"quantity": "Xe 3d5/2 binding energy from the clean face's vacuum level, in eV", "methods_and_checks": ["Plane-wave PAW DFT in VASP 6.6.1, as the difference of total energies with and without a core hole, corrected on a surface for the hole's periodic images. Each functional takes the same structure, which r²SCAN+rVV10 in our DFT code relaxed, mostly from a learned potential's proposal. Each element's binding energies are tied to one measured line, so the functionals' agreement on their size shows little, and it's their changes between members that test them. The runs have a frozen core, and on our test molecules r²SCAN's 2p shifts of Al, Si, P and S were on average 6 to 7% larger than all-electron PySCF's, by up to 0.6 eV, and some metals' were off by as large a share or more. A small shift whose initial- and final-state parts nearly cancel can be off by a larger one. A member with unlike atoms of an element gives the sort that its note names. Unless the quantity names an element, that atom can be of another element from one member to the next, as the one that binds comes first. Outside metals each face has its own zero, its vacuum level, so a change of binding energy between faces includes that of their potentials, and spectra wouldn't show it as it stands. Members can differ in their site and coverage, and their own records have the known errors."], "members": [{"member": "bare Ge(100), with buckled dimers (p(2×2))", "note": "3d5/2 of Xe (which has no bond to the surface); its own record has a doubt; its sort is unchecked against measurements", "r²SCAN": 675.16, "HSE06": 675.17, "PBEsol": 675.07}, {"member": "Ge(100)-(2×1), with one H on each dimer atom", "note": "3d5/2 of Xe (which has no bond to the surface); its sort is unchecked against measurements", "r²SCAN": 675.04, "HSE06": 675.02, "PBEsol": 675.0}, {"member": "Ge(100)-(2×1), with one OH and one H on each dimer, and every OH on the same side of the row", "note": "3d5/2 of Xe (which has no bond to the surface); its sort is unchecked against measurements", "r²SCAN": 675.09, "HSE06": 675.09, "PBEsol": 675.04}], "agreement": {"margin": 0.1, "all methods": {"on_each_member's_sign": {"agree": 3, "disagree": 0}, "on_each_pair's_order": {"agree": 0, "disagree": 0, "too_close_to_tell": 3}}, "HSE06 against r²SCAN": {"on_each_member's_sign": {"agree": 3, "disagree": 0}, "on_each_pair's_order": {"agree": 1, "disagree": 0, "too_close_to_tell": 2}, "mean_difference": -0.00333, "mean_absolute_difference_as_percent_of_the_mean_size": 0.0, "mean_absolute_difference_in_changes_between_members_as_percent_of_their_mean_size": null}, "PBEsol against r²SCAN": {"on_each_member's_sign": {"agree": 3, "disagree": 0}, "on_each_pair's_order": {"agree": 0, "disagree": 0, "too_close_to_tell": 3}, "mean_difference": -0.06, "mean_absolute_difference_as_percent_of_the_mean_size": 0.0, "mean_absolute_difference_in_changes_between_members_as_percent_of_their_mean_size": null}}}, {"quantity": "shift from free XeF2's Xe bonded to 2 F, in eV", "methods_and_checks": ["Plane-wave PAW DFT in VASP 6.6.1, as the difference of total energies with and without a core hole, corrected on a surface for the hole's periodic images. Each functional takes the same structure, which r²SCAN+rVV10 in our DFT code relaxed, mostly from a learned potential's proposal. Each element's binding energies are tied to one measured line, so the functionals' agreement on their size shows little, and it's their changes between members that test them. The runs have a frozen core, and on our test molecules r²SCAN's 2p shifts of Al, Si, P and S were on average 6 to 7% larger than all-electron PySCF's, by up to 0.6 eV, and some metals' were off by as large a share or more. A small shift whose initial- and final-state parts nearly cancel can be off by a larger one. A member with unlike atoms of an element gives the sort that its note names. Unless the quantity names an element, that atom can be of another element from one member to the next, as the one that binds comes first. Outside metals each face has its own zero, its vacuum level, so a change of binding energy between faces includes that of their potentials, and spectra wouldn't show it as it stands. Members can differ in their site and coverage, and their own records have the known errors."], "members": [{"member": "bare Ge(100), with buckled dimers (p(2×2))", "note": "3d5/2 of Xe (which has no bond to the surface); counted from free XeF2's Xe bonded to 2 F; its own record has a doubt; its sort is unchecked against measurements", "r²SCAN": -4.45, "HSE06": -4.67, "PBEsol": -4.41}, {"member": "Ge(100)-(2×1), with one H on each dimer atom", "note": "3d5/2 of Xe (which has no bond to the surface); counted from free XeF2's Xe bonded to 2 F; its sort is unchecked against measurements", "r²SCAN": -4.57, "HSE06": -4.81, "PBEsol": -4.48}, {"member": "Ge(100)-(2×1), with one OH and one H on each dimer, and every OH on the same side of the row", "note": "3d5/2 of Xe (which has no bond to the surface); counted from free XeF2's Xe bonded to 2 F; its sort is unchecked against measurements", "r²SCAN": -4.52, "HSE06": -4.74, "PBEsol": -4.44}], "agreement": {"margin": 0.1, "all methods": {"on_each_member's_sign": {"agree": 3, "disagree": 0}, "on_each_pair's_order": {"agree": 0, "disagree": 0, "too_close_to_tell": 3}}, "HSE06 against r²SCAN": {"on_each_member's_sign": {"agree": 3, "disagree": 0}, "on_each_pair's_order": {"agree": 1, "disagree": 0, "too_close_to_tell": 2}, "mean_difference": -0.227, "mean_absolute_difference_as_percent_of_the_mean_size": 5.0, "mean_absolute_difference_in_changes_between_members_as_percent_of_their_mean_size": null}, "PBEsol against r²SCAN": {"on_each_member's_sign": {"agree": 3, "disagree": 0}, "on_each_pair's_order": {"agree": 0, "disagree": 0, "too_close_to_tell": 3}, "mean_difference": 0.07, "mean_absolute_difference_as_percent_of_the_mean_size": 1.6, "mean_absolute_difference_in_changes_between_members_as_percent_of_their_mean_size": null}}}, {"quantity": "shift from the substrate's own line, of a surface atom that the species has changed, in eV", "methods_and_checks": ["Plane-wave PAW DFT in VASP 6.6.1, as the difference of total energies with and without a core hole, corrected on a surface for the hole's periodic images. Each functional takes the same structure, which r²SCAN+rVV10 in our DFT code relaxed, mostly from a learned potential's proposal. Each element's binding energies are tied to one measured line, so the functionals' agreement on their size shows little, and it's their changes between members that test them. The runs have a frozen core, and on our test molecules r²SCAN's 2p shifts of Al, Si, P and S were on average 6 to 7% larger than all-electron PySCF's, by up to 0.6 eV, and some metals' were off by as large a share or more. A small shift whose initial- and final-state parts nearly cancel can be off by a larger one. A member with unlike atoms of an element gives the sort that its note names. Unless the quantity names an element, that atom can be of another element from one member to the next, as the one that binds comes first. Outside metals each face has its own zero, its vacuum level, so a change of binding energy between faces includes that of their potentials, and spectra wouldn't show it as it stands. Members can differ in their site and coverage, and their own records have the known errors."], "members": [{"member": "bare Ge(100), with buckled dimers (p(2×2))", "note": "3d5/2 of surface Ge bonded to 3 Ge, and to F of the species; the mean of 1 at 0.28 and 1 at 0.71 in r²SCAN; its own record has a doubt; its sort is unchecked against measurements", "r²SCAN": 0.49, "HSE06": 0.53, "PBEsol": 0.43}, {"member": "Ge(100)-(2×1), with one H on each dimer atom", "note": "3d5/2 of surface Ge bonded to H and 2 Ge, and to F of the species; its sort is unchecked against measurements", "r²SCAN": 0.87, "HSE06": 0.89, "PBEsol": 0.78}, {"member": "Ge(100)-(2×1), with one OH and one H on each dimer, and every OH on the same side of the row", "note": "3d5/2 of surface Ge bonded to O and 2 Ge, and to F of the species; its sort is unchecked against measurements", "r²SCAN": 1.32, "HSE06": 1.36, "PBEsol": 1.2}], "agreement": {"margin": 0.1, "all methods": {"on_each_member's_sign": {"agree": 3, "disagree": 0}, "on_each_pair's_order": {"agree": 3, "disagree": 0}}, "HSE06 against r²SCAN": {"on_each_member's_sign": {"agree": 3, "disagree": 0}, "on_each_pair's_order": {"agree": 3, "disagree": 0}, "mean_difference": 0.0333, "mean_absolute_difference_as_percent_of_the_mean_size": 3.7, "mean_absolute_difference_in_changes_between_members_as_percent_of_their_mean_size": 2.4}, "PBEsol against r²SCAN": {"on_each_member's_sign": {"agree": 3, "disagree": 0}, "on_each_pair's_order": {"agree": 3, "disagree": 0}, "mean_difference": -0.09, "mean_absolute_difference_as_percent_of_the_mean_size": 10.1, "mean_absolute_difference_in_changes_between_members_as_percent_of_their_mean_size": 7.2}}}]}